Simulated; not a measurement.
{"title": "On fluorinated β-Ga₂O₃(010), with 11.6 F per nm², Htfac hands one tfac to one Ga atom, and leaves with one of the surface's halogen atoms", "sort": "barrier of a ligand exchange", "process": "A model of a step in thermal atomic layer etching. Materials and reagents are varied systematically, so this pair needn't be a known or workable etch.", "equation": "F* + Htfac → tfac* + HF", "notation": "A star marks what is bound to the surface. Each gas is the one written molecule, though some would condense or form dimers, as those of Al and Ga do strongly. tfac is trifluoroacetylacetonate.", "surface": "fluorinated β-Ga₂O₃(010), with 11.6 F per nm². The reacting atom is one of the top Ga atoms, chosen for its bonds to F. It starts with 3 F and 2 O as neighbours, of which no F is terminal. Only paths that hand the ligand to that atom were searched.", "series": [{"series": "On fluorides and fluorinated surfaces, Htfac hands one tfac to a metal atom, and leaves with one of the surface's halogen atoms", "what_changes": "the surface", "here": "fluorinated β-Ga₂O₃(010), with 11.6 F per nm²"}, {"series": "On fluorinated β-Ga₂O₃(010), with 11.6 F per nm², HL hands one L to one Ga atom, and leaves with one of the surface's halogen atoms", "what_changes": "the ligand L", "here": "tfac"}], "method": {"slab": "The slab was cut from the bulk crystal, with 6 planes, of which the lowest 2 are held. Some of the top layer's O were each exchanged for two F, at places that were sought with the learned potential PET-MAD and ranked in r²SCAN+rVV10. Its back has the same ending, which is held too. For this record DFT relaxed all but the 48 held atoms of the slab's 136 (Ga₄₈O₅₆F₃₂), in a periodic cell of 11.59 by 12.21 Å at 104° (1.37 nm²) that is 27.5 Å high.", "dft": "Plane-wave PAW DFT, with a cutoff of 570 eV (around which the plane waves fade out), the Γ point alone, Gaussian smearing of 0.02 eV and a dipole correction. Each gas is one molecule in a box, at the same cutoff. Structures were converged on r²SCAN+rVV10's own forces, to 0.03 eV/Å unless a doubt says otherwise, by our optimiser, in which a learned potential only chooses the next point. Each energy is then a single point with a search for lower electronic states, magnetic ones included. The values in HSE06-D3(BJ), rev-vdW-DF2, RPBE and ωB97M-V are such single points on r²SCAN+rVV10's structures, and not those methods' own minima or saddles. RPBE has no dispersion term, so can put a state that dispersion binds, as it does a large adsorbed molecule, far too high.", "search": "Paths were searched with the potential PET-MAD (PET-MAD-S 1.6, learned from r²SCAN without spin), with D3(BJ) added. From 32 choices of reacting atoms it relaxed 410 poses with the bonds half made, tried to climb from 65 of them to saddles, and drove the bonds from 30 other starts, and found 22 paths, repeats included. The choices were of these sorts: H goes to a terminal F that isn't bonded to that Ga atom; H goes to a bridging F of the same Ga atom; H goes to a bridging F that isn't bonded to that Ga atom. 3 of the lowest paths were then tried in the DFT run that was kept. A path, or another reaction altogether, may exist. Where a path's products lie above its saddle, it was ranked mostly by their energy in the potential.", "warnings": "The optimiser's points go through the program's interface for dynamics, which can warn of a trajectory's energy whenever the search jumps to an unrelated structure. A real change of electronic state at a given structure shows against its single point, and is then listed as a doubt."}, "known_errors": ["This sort missed our check against the temperatures at which chlorosilanes begin to exchange Cl for F on fluoride powders, which tests only an order. Over 14 cases, the path's highest point over the free reagent in r²SCAN+rVV10 put 16 of 22 like pairs (73%) in the measured order, where the mark was 75% and chance gives 50%. No other reagent or sort of surface was tested. Si(CH₃)₄, which doesn't react, lay above SiCl₄ on 5 of the 5 fluorides that have both values, where the mark was 5 of 6. No single step's measured barrier was found.", "A search with twice the effort and another seed led DFT to a highest saddle or a product over 0.1 eV lower in 8 of 28 repeated cases (by up to 1.19 eV), and to another sort of outcome in 3. On bare oxides alone, it found a lower one in 4 of 7. A finer k-mesh changed 14 cases' energies by 0.003 eV on average (0.4% of their mean size), and by at most 0.01.", "Molecules and crystals passed our check of the changes between like cases, against measured or tabulated enthalpies, which include the vibrations that these energies lack. r²SCAN+rVV10's mean errors, with their shares of the enthalpies' mean size, were 0.17 eV (5%) for 19 sublimations of halides, 0.10 eV (9%) for 13 gaseous dimers and adducts, 0.31 eV (33%) for 9 gas reactions that each exchange two to four F for Cl (half of it from InF₃ alone) and 0.33 eV (35%) for 4 reactions that form gaseous acetylacetonates. In the first two groups its values mostly lie above the enthalpies. On r²SCAN+rVV10's structures the four shares were 4, 8, 50 and 52% in HSE06-D3(BJ); 11, 10, 39 and 46% in rev-vdW-DF2; 43, 42, 41 and 53% in RPBE; 4, 5, 35 and 24% in ωB97M-V.", "Energies are electronic ones, extrapolated to no smearing, with no zero-point, thermal or entropy terms and no spin–orbit coupling. They hold for this slab and coverage, and the slab's size wasn't varied for this case.", "No deeper bound state was searched for in this case."], "reacting_bonds": {"where_the_product's_search_began": "H goes to a terminal F that isn't bonded to that Ga atom", "bonds_to_form": ["O138–Ga125", "H137–F134"], "bonds_to_break": ["H137–O147"]}, "outcome": "No path for this step was found, so the barrier is unknown. The search ended thus: “It reacted in another way first.” The product is the lowest that a separate search with the potential found, relaxed by DFT.", "values": [{"quantity": "barrier", "definition": "No path was found.", "eV": null}, {"quantity": "adsorption energy", "definition": "The energy of the adsorbed complex less that of the reactants apart. It's negative where the gas binds, before it reacts. Only places near the reacting sites were searched.", "eV": {"r²SCAN+rVV10": -1.81, "HSE06-D3(BJ)": -1.59, "rev-vdW-DF2": -1.42, "RPBE": -0.14, "ωB97M-V": -1.8}, "agreement": "The slab's 4 methods with dispersion agree on the sign, and span 0.39 eV, or 22% of r²SCAN+rVV10's value. RPBE, without dispersion, has the same sign as r²SCAN+rVV10."}, {"quantity": "reaction energy", "definition": "The energy of the products apart less that of the reactants apart. It's negative where the step releases energy.", "eV": {"HSE06-D3(BJ)": -0.69, "rev-vdW-DF2": -0.45, "RPBE": 0.38, "ωB97M-V": -0.78}}, {"quantity": "reaction energy once the surface has settled", "definition": "The same equation's energy, with the surface after in the lowest form that a separate search found for the ligand on that atom. It was relaxed by DFT, at a cutoff of 570 eV throughout, and no path to it was calculated. This record's doubts don't cover that form.", "eV": {"r²SCAN+rVV10": -0.88, "rev-vdW-DF2": -0.59, "RPBE": 0.31, "HSE06-D3(BJ)": -0.79, "ωB97M-V": -0.93}, "agreement": "The slab's 4 methods with dispersion agree on the sign, and span 0.34 eV, or 39% of r²SCAN+rVV10's value. RPBE, without dispersion, has the opposite sign to r²SCAN+rVV10."}], "notes": ["DFT also converged a saddle of a proposed path, at -0.99 eV from the reactants apart, which isn't on the path that is given."], "states": {"about": "All of these are r²SCAN+rVV10's, unless a key names another method. An atom's number is its place in the cell, and a bonded neighbour is any atom within about 1.3 times the sum of the covalent radii, which at a saddle can be a mere contact. Energies count from the surface before the step, with any arriving gas far away. Stiff vibrations are the harmonic ones above 1300 cm⁻¹, of the atoms around the reacting bonds alone. A slab's gap and edges are those of the whole thin slab at its k-points, surface states and underside included, so they aren't the material's own. Where a molecule has no bound empty level, its LUMO is a state of its box. The dipole is the whole cell's, and is positive where its positive end is on top.", "in_order": [{"state": "the surface before the step", "is": "a minimum", "bonded_neighbours_Å": {"Ga125": "O102 1.85, O116 1.87, F109 1.93, F131 1.94, F129 1.98", "F134": "Ga118 1.74"}, "bader_charges_e": {"Ga125": 2.11}, "gap_eV": {"r²SCAN+rVV10": 3.34, "HSE06-D3(BJ)": 4.58}, "band_edges_from_the_vacuum_eV": {"r²SCAN+rVV10": {"highest_filled": -8.92, "lowest_empty": -5.59}, "HSE06-D3(BJ)": {"highest_filled": -9.83, "lowest_empty": -5.24}}, "dipole_e_Å": 0.0}, {"state": "the arriving gas", "is": "a molecule of C₅H₅O₂F₃", "lengths_Å": {"H137–O147": 1.02}, "stiff_vibrations_per_cm": [1361, 1567, 1639, 2763], "bonded_neighbours_Å": {"H137": "O147 1.02", "O138": "C139 1.24", "O147": "H137 1.02, C145 1.31"}, "bader_charges_e": {"H137": 0.65, "O138": -1.16, "O147": -1.19}, "homo_lumo_gap_eV": {"r²SCAN+rVV10": 3.8, "HSE06-D3(BJ)": 4.66}}, {"state": "the adsorbed complex", "is": "a minimum off the path, the lowest that was found with the gas whole, which may lie at another site", "energy_eV": -1.81, "lengths_Å": {"H137–O147": 0.99, "O138–Ga125": 1.96, "O147–Ga119": 2.77}, "stiff_vibrations_per_cm": [1353, 1454, 1566, 3290], "bonded_neighbours_Å": {"Ga119": "F135 1.76, F123 2.00, O113 1.86, O91 1.88, O105 2.04", "Ga125": "O116 1.89, O102 1.91, O138 1.96, F131 1.95, F109 2.00, F129 2.18", "H137": "O147 0.99", "O138": "C139 1.27, Ga125 1.96", "O147": "H137 0.99, C145 1.31"}, "bader_charges_e": {"Ga119": 2.08, "Ga125": 2.13, "H137": 0.66, "O138": -1.24, "O147": -1.2, "sum over the atoms from the gas": 0.12}, "gap_eV": {"r²SCAN+rVV10": 2.93, "HSE06-D3(BJ)": 3.79}, "dipole_e_Å": 0.7}, {"state": "the surface after the step", "is": "a minimum", "lengths_Å": {"O138–Ga125": 1.9}, "stiff_vibrations_per_cm": [1400, 1576], "bonded_neighbours_Å": {"Ga125": "O138 1.90, O102 1.91, O116 1.92, F109 1.96, F131 2.04, F129 2.12", "O138": "C139 1.27, Ga125 1.90", "O147": "C145 1.29, Ga118 1.83"}, "bader_charges_e": {"Ga125": 2.12, "O138": -1.22, "O147": -1.24}, "gap_eV": {"r²SCAN+rVV10": 2.69, "HSE06-D3(BJ)": 3.54}, "band_edges_from_the_vacuum_eV": {"r²SCAN+rVV10": {"highest_filled": -7.57, "lowest_empty": -4.88}, "HSE06-D3(BJ)": {"highest_filled": -8.07, "lowest_empty": -4.53}}, "dipole_e_Å": 0.49, "other_bonds_since_the_reactants": "Ga118–O147 formed"}, {"state": "the leaving gas", "is": "a molecule of HF", "lengths_Å": {"H137–F134": 0.92}, "stiff_vibrations_per_cm": [4092], "bonded_neighbours_Å": {"F134": "H137 0.92", "H137": "F134 0.92"}, "homo_lumo_gap_eV": {"r²SCAN+rVV10": 9.74, "HSE06-D3(BJ)": 10.74}}]}, "structures": {"about": "Positions in Å of the reacting groups and the atoms that hold them, with the vacuum along +z. The minima and saddles are r²SCAN+rVV10's. The slab is periodic in its plane, so two bonded atoms may be printed a cell apart.", "the surface before the step": "O102 4.33 -0.01 13.62; F109 5.69 2.14 14.81; O116 2.88 2.11 14.84; Ga118 3.15 3.96 14.89; Ga125 4.26 0.91 15.23; F129 5.79 0.00 16.08; F131 2.89 0.00 16.27; F134 3.91 4.09 16.45", "the surface after the step": "O102 4.34 0.05 13.75; F109 5.74 2.16 14.79; O116 2.84 2.13 14.83; Ga118 3.00 3.98 14.85; Ga125 4.28 1.01 15.40; F129 5.97 -0.08 16.09; F131 2.74 -0.02 16.28; O138 4.42 1.83 17.11; C139 3.61 1.80 18.08; C140 3.70 0.57 19.01; F141 4.48 -0.38 18.52; F142 4.20 0.95 20.21; F143 2.48 0.04 19.24; C144 2.68 2.76 18.43; C145 2.39 3.88 17.64; C146 1.20 4.72 17.91; O147 3.15 4.22 16.66; H148 2.07 2.58 19.30; H149 0.79 4.56 18.90; H150 1.44 5.78 17.77; H151 0.41 4.48 17.18"}, "run_times": ["search for a molecule's low forms with the learned potential OrbMol-v2, 2 runs (2 to 15 atoms): 16 to 101 s each on 8 vCPUs (AMD EPYC).", "search for the step's paths with the learned potential PET-MAD and D3(BJ), 2 runs (151 atoms): 5,285 to 7,951 s each on 16 vCPUs (AMD EPYC, Intel Xeon).", "r²SCAN+rVV10 relaxation, with the learned potential PET-MAD choosing the steps, 13 runs (136 to 151 atoms): 41 to 242 s each on 16 vCPUs (AMD EPYC, Intel Xeon).", "r²SCAN+rVV10 single point, with a search for lower electronic states, 13 runs (136 to 151 atoms): 73 to 332 s each on 16 vCPUs (AMD EPYC, Intel Xeon, Intel Xeon 6975P-C).", "r²SCAN+rVV10 relaxation of a molecule in the DFT code, with the learned potential PET-MAD choosing the steps, 3 runs (2 to 15 atoms): 15 to 207 s each on 8 vCPUs (AMD EPYC, Intel Xeon, Intel Xeon 6975P-C).", "r²SCAN+rVV10 single point of a molecule in the DFT code, with a search for lower electronic states, 4 runs (2 to 15 atoms): 14 to 65 s each on 8 vCPUs (AMD EPYC, Intel Xeon 6975P-C).", "r²SCAN+rVV10 search for saddles and their ends in the DFT code, with the learned potential PET-MAD choosing the steps, 2 runs (151 atoms): 3,179 to 8,872 s each on 16 vCPUs (AMD EPYC).", "search for the lowest product with the learned potential PET-MAD and D3(BJ) (151 atoms): 391 s on 16 vCPUs (Intel Xeon).", "rev-vdW-DF2 single point of a molecule in the DFT code, with a search for lower electronic states, 3 runs (2 to 15 atoms): 17 to 43 s each on 8 vCPUs (AMD EPYC, AMD EPYC 9755, Intel Xeon).", "RPBE single point of a molecule in the DFT code, with a search for lower electronic states, 3 runs (2 to 15 atoms): 6 to 17 s each on 8 vCPUs (AMD EPYC, AMD EPYC 9755).", "HSE06-D3(BJ) single point of a molecule in the DFT code, with a search for lower electronic states, 2 runs (15 atoms): 9 to 19 s each on one H200.", "ωB97M-V single point of a molecule in the DFT code, with a search for lower electronic states, 2 runs (15 atoms): 18 to 22 s each on one H200.", "HSE06-D3(BJ) single point of a molecule in the DFT code, with a search for lower electronic states, 2 runs (2 atoms): 13 to 19 s each on 8 vCPUs (AMD EPYC, AMD EPYC 9755).", "ωB97M-V single point of a molecule in the DFT code, with a search for lower electronic states, 2 runs (2 atoms): 47 to 66 s each on 8 vCPUs (AMD EPYC, AMD EPYC 9755).", "rev-vdW-DF2 single point, with a search for lower electronic states, 6 runs (136 to 151 atoms): 44 to 217 s each on 16 vCPUs (AMD EPYC, Intel Xeon).", "RPBE single point, with a search for lower electronic states, 6 runs (136 to 151 atoms): 32 to 241 s each on 16 vCPUs (AMD EPYC, Intel Xeon).", "HSE06-D3(BJ) single point, with a search for lower electronic states, 2 runs (136 atoms): 14 to 18 s each on one H200.", "ωB97M-V single point, with a search for lower electronic states, 5 runs (136 to 151 atoms): 35 to 51 s each on one H100.", "HSE06-D3(BJ) single point, with a search for lower electronic states, 4 runs (149 to 151 atoms): 19 to 26 s each on one H100.", "r²SCAN+rVV10 force constants by finite differences in the DFT code, 4 runs (136 to 151 atoms): 641 to 1,296 s each on 16 vCPUs (AMD EPYC, Intel Xeon).", "r²SCAN+rVV10 force constants by finite differences in the DFT code, 2 runs (2 to 15 atoms): 45 to 349 s each on 8 vCPUs (AMD EPYC 9755, Intel Xeon).", "ωB97M-V single point, with a search for lower electronic states (136 atoms): 46 s on one H200.", "search for low forms with the learned potential PET-MAD and D3(BJ) (149 atoms): 1,357 s on 16 vCPUs (Intel Xeon).", "r²SCAN+rVV10 relaxation of a molecule in the DFT code, with the learned potential OrbMol-v2 choosing the steps, 2 runs (2 to 15 atoms): 12 to 47 s each on 16 vCPUs (AMD EPYC).", "r²SCAN+rVV10 single point of a molecule in the DFT code, with a search for lower electronic states (15 atoms): 43 s on 16 vCPUs (AMD EPYC).", "rev-vdW-DF2 single point of a molecule in the DFT code, with a search for lower electronic states (15 atoms): 20 s on 16 vCPUs (AMD EPYC).", "RPBE single point of a molecule in the DFT code, with a search for lower electronic states (15 atoms): 10 s on 16 vCPUs (AMD EPYC)."]}